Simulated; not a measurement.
{"formula": "Pu(IO3)4", "space_group": "P4_2/n", "property": "effective masses", "method": {"name": "r²SCAN+rVV10 without spin–orbit coupling or phonons, as the bare bands' conductivity masses, averaged over each edge's carriers at 300 K", "program": "The DFT code and BoltzTraP2 26.3.1", "known_error": "Our tests don't cover masses that fail their checks, or that are from a gap under 0.1 eV."}, "notes": ["Carrier masses, by BoltzTraP2 on the DFT code's bands in r²SCAN+rVV10 without spin–orbit coupling, whose gap is 1.43 eV. They are averaged over the carriers in all of a band edge's valleys at 300 K, with one relaxation time. The figures in these notes are only a guide, and aren't given as values.", "Values are capped at 50 mₑ. A heavier mass is only rough, and the interpolation's noise can make it far too light.", "In reality an actinide's 5f bands are much changed by spin–orbit coupling and by correlation, which are left out, so the figures for any edge that is made of them are only a rough guide.", "The remaining notes are on the crystal's structure and ground state.", "A partly filled 5f shell has several states in r²SCAN, and a calculation can end in one that is up to 0.1 eV per atom above the lowest, with another gap and another ranking of the magnetic orders.", "r²SCAN puts the filled 5f levels of plutonium too high and the empty ones too low, so the real gap may be much wider than r²SCAN's, as it was by 1.5 to 2 eV in our tests of three dioxides.", "r²SCAN+rVV10 can choose the wrong magnetic order, or give one to a crystal that really has none."], "caution": "Some of these results are doubtful; see the notes after them.", "values": {"electron_mass_mₑ": null, "hole_mass_mₑ": null}, "structure": {"origin_choice": 2, "cell": {"a": 9.728, "c": 5.311}, "sites": [["Pu", "2a", 0.25, 0.25, 0.25], ["I", "8g", 0.0285, 0.7494, 0.2206], ["O", "8g", 0.0581, 0.3353, 0.0415], ["O", "8g", 0.0918, 0.3266, 0.5503], ["O", "8g", 0.1256, 0.8355, 0.7536]], "relaxed_in": "r²SCAN+rVV10", "starting_structure": "a measured one from the Crystallography Open Database"}, "ground_state": {"method": "r²SCAN+rVV10", "program": "dft", "energy_above_hull_meV_per_atom": 0, "magnetic_order": "ferromagnetic", "kind_of_order_is_decided_in_this_method": false}, "notes_on_the_results": {"notes": ["Electrons, whose edge lies at Z: 140 mₑ in the ab plane and 60 along c, with a harmonic mean of 97. Their density-of-states mass, that of one band with both spins which would hold as many carriers as all their valleys do, is 19.9 mₑ. Two bands of one spin meet at the edge, to within 5 meV. The other spin's edge lies about 1.07 eV higher.", "Holes, whose edge lies at Γ: 130 mₑ in the ab plane and 1.69 along c, with a harmonic mean of 4.95. Their density-of-states mass, that of one band with both spins which would hold as many carriers as all their valleys do, is 5.61 mₑ. At the edge's own wavevector, the next band of its spin lies 0.03 eV lower. Among the states within 0.1 eV of the edge, that vertical distance falls to zero. The other spin's edge lies about 0.79 eV lower.", "These masses aren't settled, since they fail our usual checks: the electrons' interpolated slopes are too far from the calculated ones.", "The remaining notes are on the crystal's structure and ground state.", "The ground state's moments on plutonium are the spins alone, without the orbital moments that spin–orbit coupling brings. The real moments on plutonium, and their order, may be quite different, or they may vanish.", "The magnetic order is undecided, since the lowest states are too close to rank with confidence."]}, "run_times": {"this_property": ["r²SCAN+rVV10 single point with band energies, 7 runs (34 atoms, 90 k-points, spin-polarised): from 98 s (bands at 21 k-points) to 5.4 min (bands at 320 k-points) on 16 vCPUs (AMD EPYC), summing to 21 min.", "BoltzTraP2, band interpolation and Boltzmann transport (34 atoms, 12 bands, 195 irreducible k-points): 5 s on 4 vCPUs (AMD EPYC).", "Together these used 5.5 vCPU-hours."]}}